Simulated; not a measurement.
{"formula": "CuTa2Se5", "space_group": "Cmcm", "property": "electric field gradients and quadrupole couplings", "method": {"name": "r²SCAN+rVV10", "program": "dft", "known_error": "In our tests on 74 crystals, 83 quadrupole couplings of various elements lay typically 10% from the measured ones, and within 25% four times in five, though small ones can be far off."}, "notes": ["The gradients are for atoms at rest. Vzz is the tensor's principal value of largest size. A coupling is the size of eQVzz/h, for the isotope's tabulated quadrupole moment Q (Stone, IAEA, INDC(NDS)-0833, 2021). A site's number counts its element's sites in the structure's order.", "Spin–orbit coupling is left out, which can move the gradients at and beside Ta. In our tests it moved some heavy elements' by next to nothing, and Bi's in Bi₂Se₃ by over half."], "caution": "Some of these results are doubtful; see the notes after them.", "structure": {"cell": {"a": 3.523, "b": 13.111, "c": 15.628}, "sites": [["Cu", "4c", 0, 0.1909, 0.25], ["Ta", "8f", 0, 0.2829, 0.6028], ["Se", "4c", 0, 0.8166, 0.25], ["Se", "8f", 0, 0.0791, 0.1327], ["Se", "8f", 0, 0.3526, 0.0544]], "relaxed_in": "r²SCAN+rVV10", "starting_structure": "a calculated one from the Open Quantum Materials Database"}, "values": {"sites": {"Cu": {"Vzz_1e21_V_per_m2": 2.11, "asymmetry": 0.1, "Vzz_axis": "along c", "isotope": "63Cu", "quadrupole_coupling_size_MHz": 11.2, "highest_NQR_line_MHz": 5.62}, "Ta": {"Vzz_1e21_V_per_m2": -17.8, "asymmetry": 0.68, "isotope": "181Ta", "quadrupole_coupling_size_MHz": 1361, "highest_NQR_line_MHz": 277}, "Se1": {"Vzz_1e21_V_per_m2": 3.3, "asymmetry": 0.06}, "Se2": {"Vzz_1e21_V_per_m2": 14.0, "asymmetry": 0.25}, "Se3": {"Vzz_1e21_V_per_m2": -3.18, "asymmetry": 0.23}}}, "ground_state": {"method": "r²SCAN+rVV10", "program": "dft", "energy_above_hull_meV_per_atom": 55, "magnetic_order": "none"}, "notes_on_the_results": {"notes": ["By Löwdin's projections, Cu's d orbitals hold 9.66 electrons, and dxy + dx²−y² − (dxz + dyz)/2 − dz² is +0.07, with z along the axis of Vzz. These counts move charge from anions to cations, so they compare only between sites with like neighbours, and to about 0.03 electron. A positive imbalance makes Vzz more positive, but uneven p orbitals, which aren't counted, often outweigh it.", "At Ta, Se1, Se2 and Se3, a coarser mesh of k-points may change the gradient by up to a quarter, or by 0.04 × 10²¹ V/m² where it is small."]}, "run_times": {"this_property": ["r²SCAN+rVV10 single point with electric field gradients, 2 runs (16 atoms): 25 s (324 k-points) and 51 s (576 k-points) on 16 vCPUs (Intel Xeon).", "r²SCAN+rVV10 single point (16 atoms, 324 k-points): 16 s on 16 vCPUs (AMD EPYC).", "Together these used 25 vCPU-minutes."]}}